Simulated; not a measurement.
{"formula": "Zr2PdGa3", "space_group": "P6_3/mmc", "property": "plasma frequency and Fermi velocity", "method": {"name": "r²SCAN", "program": "The DFT code and BoltzTraP2 26.3.1", "known_error": "In our tests on 28 metals, its plasma frequencies missed the measured ones by 13% in the median and were mostly too high, most of all in the magnets Fe and FeSn, at 1.7 and 2.6 times the measured."}, "notes": ["BoltzTraP2 interpolated the bands from 1368 irreducible k-points. The sums over the Fermi surface are at 300 K, without spin–orbit coupling. The plasma frequency is Drude's, unscreened. All electrons are taken to have one mean free path λ, which isn't calculated. Correlations that make electrons heavier are left out.", "These are the figures of the magnetic order that is given, and can change much with that order.", "The remaining notes are on the crystal's structure and ground state.", "r²SCAN can give a metal moments that are too large, or that the real one lacks, and can choose the wrong order."], "caution": "The crystal's structure or ground state is in some doubt; see the notes after the results.", "structure": {"cell": {"a": 5.319, "c": 8.312}, "sites": [["Zr", "4f", "1/3", "2/3", 0.0701], ["Pd", "2a", 0, 0, 0], ["Ga", "6h", 0.8287, 0.6574, 0.25]], "relaxed_in": "r²SCAN", "starting_structure": "a calculated one from the Alexandria database"}, "values": {"plasma_frequency_eV": 3.35, "rms_fermi_velocity_1e5_m_per_s": 4.22, "resistivity_times_mean_free_path_1e-16_ohm_m2": 19.3, "lowest_plasma_frequency_eV": 2.91, "highest_plasma_frequency_eV": 4.1, "resistivity_times_mean_free_path_along_best_axis_1e-16_ohm_m2": 12.7, "resistivity_times_mean_free_path_along_worst_axis_1e-16_ohm_m2": 26.1, "spin_polarisation_of_current_percent": -17}, "ground_state": {"method": "r²SCAN", "program": "dft", "energy_above_hull_meV_per_atom": 35, "magnetic_order": "ferromagnetic", "kind_of_order_is_decided_in_this_method": false}, "notes_on_the_results": {"notes": ["The plasma frequency is 2.91 eV in the ab plane and 4.10 along c, with a root mean square of 3.35.", "The resistivity times λ is 26.1 × 10⁻¹⁶ Ω m² in the ab plane and 12.7 along c, with a harmonic mean of 19.3.", "The mean plasma frequency is 2.16 eV for the majority spin and 2.56 eV for the minority spin, which add in squares. In these sums the two spins have 0.14 and 0.27 states per eV and atom, with root-mean-square velocities of 4.63 and 3.99 × 10⁵ m/s. With one relaxation time, the current's spin polarisation is 17%, in favour of the minority spin.", "The remaining notes are on the crystal's structure and ground state.", "Another structure of this formula, one from Alexandria in space group Cm, lies 21 meV per atom below the crystal.", "The magnetic order is undecided, since the lowest states are too close to rank with confidence."]}, "run_times": {"this_property": ["r²SCAN single point with band energies, 10 runs (12 atoms, 600 k-points, spin-polarised): from 24 s (bands at 576 k-points) to 69 s (bands at 320 k-points) on 16 vCPUs, summing to 6.3 min.", "BoltzTraP2, band interpolation and Boltzmann transport, 5 runs (12 atoms): from 4 s (14 bands, 48 irreducible k-points) to 25 s (14 bands, 1,368 irreducible k-points) on 4 vCPUs (AMD EPYC), summing to 47 s.", "Together these used 1.7 vCPU-hours."]}}